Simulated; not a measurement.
{"formula": "CH5ClNO3PZn", "space_group": "P2_1/c", "property": "dielectric response", "method": {"name": "r²SCAN perturbation theory for the field, and r²SCAN+rVV10 finite displacements for the vibrations, at 0 K", "program": "dft"}, "notes": ["Harmonic stretches of bonds to H lie several per cent above the real ones.", "Any group that turns in the real crystal, and would add to the static permittivity, is held here in one orientation.", "The indices and the reflectance, at normal incidence, hold well below the gap and above the vibrations, and the polarisability is by Clausius and Mossotti's relation. A single permittivity is a mean over directions, and the single index and the reflectance follow from the mean electronic permittivity. The principal indices are listed lowest first, and the birefringence is their spread.", "Tensors have x along a and y in the plane of a and b, and a Born tensor is that of the atom at its site's listed position, with a row for each direction of the field. An element's sites are numbered in the structure's order.", "The listed frequencies are harmonic, at Γ and transverse, with each degenerate set given once. Stability away from Γ wasn't calculated.", "The remaining notes are on the crystal's structure and ground state.", "The gap in r²SCAN+rVV10 is typically 20 to 30% too narrow, by our tests."], "values": {"static_permittivity": 5.65, "electronic_permittivity": 2.67, "ionic_permittivity": 2.98, "refractive_index": 1.63, "principal_refractive_indices": [1.627, 1.631, 1.644], "birefringence": 0.017, "reflectance_below_the_gap": 0.058, "electronic_polarisability_Å3_per_formula_unit": 12.0, "static_permittivity_tensor": [[5.89, 0, 0.52], [0, 5.45, 0], [0.52, 0, 5.61]], "electronic_permittivity_tensor": [[2.66, 0, -0.03], [0, 2.66, 0], [-0.03, 0, 2.69]], "born_charges_e": [{"site": "N", "mean": -0.65, "tensor": [[-0.76, -0.04, 0.02], [-0.04, -0.69, -0.1], [0.01, -0.12, -0.51]]}, {"site": "H1", "mean": 0.1, "tensor": [[0.1, 0.03, 0.03], [-0.03, 0.15, 0.06], [0.08, 0.03, 0.04]]}, {"site": "H2", "mean": 0.43, "tensor": [[0.44, 0, 0.17], [0.03, 0.35, 0.01], [0.21, 0.01, 0.5]]}, {"site": "H3", "mean": 0.09, "tensor": [[0.04, 0.07, 0.06], [0.1, 0.18, -0.01], [-0.03, 0.07, 0.06]]}, {"site": "H4", "mean": 0.49, "tensor": [[0.37, -0.23, -0.06], [-0.2, 0.83, 0.05], [-0.07, 0.06, 0.28]]}, {"site": "H5", "mean": 0.56, "tensor": [[0.87, 0.41, 0.19], [0.34, 0.51, 0.1], [0.18, 0.14, 0.32]]}, {"site": "Zn", "mean": 2.09, "tensor": [[2.0, 0.07, 0.01], [-0.18, 2.06, 0.07], [-0.05, -0.1, 2.21]]}, {"site": "C", "mean": -0.1, "tensor": [[-0.03, 0.11, -0.23], [0.1, -0.32, -0.08], [-0.2, -0.18, 0.05]]}, {"site": "P", "mean": 3.02, "tensor": [[3.31, -0.49, 0.28], [0.08, 2.46, 0.35], [0.24, 0.02, 3.28]]}, {"site": "O1", "mean": -1.62, "tensor": [[-2.01, 0.17, 0.74], [0.12, -1.13, -0.17], [0.74, -0.1, -1.72]]}, {"site": "O2", "mean": -1.6, "tensor": [[-1.86, -0.32, -0.68], [-0.19, -1.33, -0.2], [-0.62, -0.36, -1.61]]}, {"site": "O3", "mean": -1.76, "tensor": [[-1.62, -0.27, -0.58], [-0.35, -1.86, -0.67], [-0.53, -0.53, -1.81]]}, {"site": "Cl", "mean": -1.05, "tensor": [[-0.85, 0.11, 0.05], [0.11, -1.2, -0.27], [0.03, -0.21, -1.09]]}], "infrared_active_frequencies_cm-1": [42, 65, 83, 88, 94, 109, 111, 112, 123, 128, 147, 163, 168, 172, 196, 197, 200, 237, 259, 268, 275, 278, 285, 295, 303, 330, 346, 381, 385, 449, 459, 490, 495, 534, 536, 546, 548, 734, 743, 800, 800, 1003, 1011, 1017, 1024, 1052, 1052, 1074, 1076, 1087, 1113, 1114, 1136, 1333, 1333, 1357, 1358, 1440, 1442, 1514, 1515, 1619, 1624, 1662, 1663, 3062, 3062, 3109, 3112, 3132, 3132, 3282, 3294, 3386, 3386], "permittivity_that_each_adds": [0.03, 0.01, 0.03, 0.0, 0.07, 0.22, 0.0, 0.45, 0.03, 0.13, 0.06, 0.22, 0.01, 0.32, 0.0, 0.07, 0.15, 0.07, 0.09, 0.01, 0.28, 0.08, 0.05, 0.02, 0.05, 0.02, 0.01, 0.0, 0.03, 0.04, 0.0, 0.0, 0.02, 0.01, 0.0, 0.01, 0.04, 0.02, 0.01, 0.0, 0.01, 0.02, 0.0, 0.0, 0.01, 0.0, 0.01, 0.07, 0.01, 0.03, 0.01, 0.05, 0.0, 0.0, 0.0, 0.0, 0.0, 0.0, 0.0, 0.0, 0.01, 0.0, 0.0, 0.0, 0.0, 0.0, 0.0, 0.0, 0.01, 0.0, 0.0, 0.01, 0.0, 0.0, 0.0], "other_optical_frequencies_cm-1": [31, 39, 54, 62, 66, 69, 88, 100, 107, 109, 118, 123, 134, 138, 159, 164, 174, 181, 197, 204, 237, 266, 273, 279, 284, 286, 310, 311, 331, 350, 381, 386, 450, 460, 488, 492, 531, 533, 546, 561, 740, 742, 798, 798, 1007, 1008, 1020, 1023, 1052, 1052, 1069, 1072, 1081, 1117, 1123, 1140, 1327, 1327, 1356, 1356, 1434, 1434, 1504, 1505, 1615, 1622, 1669, 1670, 3062, 3062, 3111, 3115, 3134, 3134, 3281, 3282, 3382, 3382], "highest_polar_longitudinal_frequency_cm-1": 3394}, "structure": {"cell": {"a": 4.686, "b": 15.547, "c": 8.074, "beta": 107.23}, "sites": [["N", "4e", 0.2089, 0.1039, 0.1727], ["H", "4e", 0.0816, 0.527, 0.2366], ["H", "4e", 0.0421, 0.1326, 0.0767], ["H", "4e", 0.2762, 0.0408, 0.4115], ["H", "4e", 0.2856, 0.0518, 0.1195], ["H", "4e", 0.3854, 0.1471, 0.2116], ["Zn", "4e", 0.4166, 0.6807, 0.8296], ["C", "4e", 0.0955, 0.0738, 0.3163], ["P", "4e", 0.0487, 0.6629, 0.0864], ["O", "4e", 0.2078, 0.6202, 0.9689], ["O", "4e", 0.2097, 0.2212, 0.5068], ["O", "4e", 0.2688, 0.7077, 0.241], ["Cl", "4e", 0.4469, 0.5869, 0.625]], "relaxed_in": "r²SCAN+rVV10", "starting_structure": "a measured one from the Crystallography Open Database"}, "ground_state": {"method": "r²SCAN+rVV10", "program": "dft", "energy_above_hull_meV_per_atom": 61, "magnetic_order": "none"}, "notes_on_the_results": {"notes": ["Light that passes straight through the layers has indices of 1.627 and 1.644, which differ by 0.017.", "For a field straight across the layers the static permittivity is 5.45. Of the 2.98 that the ions add to the mean permittivity, 0.45 comes from the vibration at 112 cm⁻¹ (kinetic energy 51% O and 27% Cl), 0.32 from that at 172 cm⁻¹ (37% N, 26% H and 17% Zn) and 0.28 from that at 275 cm⁻¹ (45% O, 16% Zn, 11% C and 11% H). The lowest vibration that adds 0.1 or more is at 109 cm⁻¹ (70% Cl), and adds 0.22. The polar vibrations' mean frequency, weighted by what each adds and taken over inverse squares, is 161 cm⁻¹. That leaves out those under 94 cm⁻¹, which together add only 0.08.", "The lowest optical vibration's kinetic energy is 37% Zn, 26% O and 16% P, and the highest one's 93% H.", "The structure's symmetry forbids piezoelectricity."], "on_the_method": {"known_error": "In our tests against measurements, in r²SCAN, electronic permittivities of main-group and closed-shell compounds were typically 4% too high (65 crystals), and static ones under 20 were 4% off (85, mostly measured at room temperature), but no tested crystal was molecular or hydrogen-bonded."}}, "run_times": {"this_property": ["r²SCAN+rVV10 finite-difference Γ-point phonons with their ground state (52 atoms, 20 k-points): 14 min on 16 vCPUs (Intel Xeon).", "r²SCAN DFPT permittivity and Born charges with their ground state (52 atoms, 20 k-points, further k-points of its own for the field's response): 40 s on 16 vCPUs (Intel Xeon).", "Together these used 3.9 vCPU-hours."]}}